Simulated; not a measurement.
{"formula": "Ce2(SeO3)3", "space_group": "Pnma", "property": "relaxed structure and formation energy", "method": {"name": "r²SCAN+U (U = 1 eV on Ce)", "program": "dft", "known_error": "On oxides and halides of Ce and uranium in our tests, it missed measured formation enthalpies by 0.04 eV per atom on average."}, "notes": ["A learned potential took the relaxation's first steps, and DFT finished it. No distortion of lower symmetry was looked for, except any that an order of spins or orbitals brings, so the crystal may be unstable against one.", "The hull is built from a list of measured and predicted phases of these elements, in the same method. Most of those were relaxed by a learned potential and then loosely by DFT, which in a few left the potential's cell as it was.", "The energies of the metals with a U, and of O₂, F₂ and Cl₂, each have a shift that is fitted to measured formation enthalpies.", "A label such as Se1 counts that element's sites, in the structure's order.", "The formation energy is relative to Ce's fitted energy, trigonal Se and O₂'s fitted energy.", "The electrons with a U may settle in several states, and this is the lowest that a search found in this cell. The moment on Ce is the spin alone, without the orbital moment, which opposes the spin and is usually larger.", "In our tests on UO₂, CeO₂ and CeF₃, the gap in r²SCAN+U was about 1 to 3 eV too narrow (against the measured gaps in Chen and Kaltsoyannis, J. Phys. Chem. C 126, 11426, 2022; Lukens et al., Chemical Science, 2023; and Itoh et al., Journal of Luminescence, 2009).", "r²SCAN+U can choose the wrong magnetic order, or give one to a crystal that really has none."], "caution": "Some of these results are doubtful; see the notes after them.", "values": {"formation_energy_eV_per_atom": -2.114, "energy_above_hull_meV_per_atom": 0, "band_gap_eV": 1.89, "gap_is_direct": false, "least_direct_gap_eV": 1.9, "density_g_per_cm3": 5.2, "volume_Å3_per_atom": 15.09, "magnetic_order": "ferromagnetic", "kind_of_order_is_decided_in_this_method": false, "net_moment_μB_per_formula_unit": 2.0, "dimensions_of_bonding": 3, "is_polar": false, "nearest_neighbours_Å": {"Se–O": 1.69, "Ce–O": 2.46}, "neighbours": {"Ce": "10 O at 2.46 to 2.79 Å", "Se1 and Se2": "3 O at 1.69 to 1.72 Å [SeO₃ trigonal pyramid]", "O1, O2 and O5": "1 Se at 1.70 to 1.71 Å and 2 Ce at 2.49 to 2.79 Å", "O3": "1 Se at 1.72 Å and 3 Ce (1 at 2.57, 1 at 2.68 and 1 at 2.78 Å)", "O4": "1 Se at 1.69 Å and 2 Ce at 2.46 and 2.63 Å"}, "lowest_mixture_of_other_formulas": [{"formula": "Ce(SeO3)2", "space_group": "P2_1/c", "share_of_atoms": 0.804, "formation_energy_eV_per_atom": -1.869, "structure_is_from": "the Materials Project"}, {"formula": "CeO2", "space_group": "Fm-3m", "share_of_atoms": 0.161, "formation_energy_eV_per_atom": -3.768, "structure_is_from": "the Materials Project"}, {"formula": "Se", "share_of_atoms": 0.036}], "energy_above_that_mixture_meV_per_atom": -7}, "structure": {"cell": {"a": 8.437, "b": 14.233, "c": 7.038}, "sites": [["Ce", "8d", 0.2013, 0.0637, 0.1827], ["Se", "4c", 0.4598, 0.25, 0.4061], ["Se", "8d", 0.0477, 0.1248, 0.6804], ["O", "4c", 0.1601, 0.25, 0.0709], ["O", "8d", 0.0547, 0.6549, 0.7588], ["O", "8d", 0.0755, 0.0408, 0.8536], ["O", "8d", 0.1147, 0.5731, 0.4124], ["O", "8d", 0.2023, 0.0981, 0.5343]], "relaxed_in": "r²SCAN+U (U = 1 eV on Ce)", "before_relaxation": {"source": "a calculated one from the Materials Project", "space_group": "Pnma", "cell": {"a": 8.491, "b": 14.352, "c": 7.11}, "sites": [["Ce", "8d", 0.1984, 0.0634, 0.1797], ["Se", "4c", 0.4543, 0.25, 0.4087], ["Se", "8d", 0.047, 0.1259, 0.6795], ["O", "4c", 0.1559, 0.25, 0.0646], ["O", "8d", 0.0579, 0.6538, 0.7605], ["O", "8d", 0.0728, 0.04, 0.8521], ["O", "8d", 0.1208, 0.5772, 0.4111], ["O", "8d", 0.2001, 0.0967, 0.5299]]}}, "notes_on_the_results": {"notes": ["The lowest orders that were compared lie within 1 meV per magnetic atom of each other, so in this method the crystal would order only below about 10 K, if at all, unless other pairs of spins couple more strongly.", "Through its 10 O, Ce shares faces with 2 Ce, edges with 3 Ce and 3 Se, and corners with 1 Ce and 4 Se. Through its 3 O, Se1 shares edges with 2 Ce, and corners with 2 Ce. Through its 3 O, Se2 shares edges with 2 Ce, and corners with 3 Ce.", "Another structure of this formula, one built by analogy with a form of Sm₂Se₃O₉, in space group P-1, lies 1 meV per atom below the crystal, which counts as a tie, and its volume is about 7% larger.", "The relaxed crystal is itself among the listed phases, one from the Materials Project, and the Materials Project or the COD lists a sample in its space group.", "The magnetic order is undecided, since the lowest states are too close to rank with confidence.", "Occupations of the f shells' natural orbitals, out of 1 for each spin, with U = 1 eV on Ce: Ce, majority 1.00, 0.02 × 3, 0.01 × 3 and minority 0.02 × 2, 0.01 × 5.", "The band gap is indirect, from Γ to the zone-boundary point k = (0.5, 0, 0.5). Both edges of the gap belong to the majority spin. The least direct gap within one spin lies at Γ. Here k is in the reciprocal axes of the conventional cell."]}, "run_times": {"relaxation_and_ground_state": ["The learned potential PET-MAD, first guess at the structure, which DFT may not use (56 atoms): 16 s on 4 vCPUs (Intel Xeon).", "r²SCAN+U single point, with its SCF unconverged (56 atoms, 18 k-points, spin-polarised): 13 min on 16 vCPUs (Intel Xeon).", "r²SCAN+U single point, 40 runs (spin-polarised): from 36 s (56 atoms, 8 k-points, light settings) to 25 min (56 atoms, 48 k-points) on 16 vCPUs, summing to 2.7 h.", "r²SCAN+U single point (56 atoms, 12 k-points, light settings): 4.3 min on 4 vCPUs (Intel Xeon).", "r²SCAN+U search for the lowest filling of the orbitals, with its SCF unconverged (56 atoms, 4 k-points, spin-polarised, light settings): 6.5 min on 4 vCPUs (Intel Xeon).", "r²SCAN+U relaxation (56 atoms, 18 k-points, spin-polarised, 9 steps): 23 min on 16 vCPUs (Intel Xeon).", "r²SCAN+U search for the lowest filling of the orbitals (56 atoms, 4 k-points, spin-polarised, light settings): 5.7 min on 4 vCPUs (Intel Xeon).", "r²SCAN+U single point with band energies, 2 runs (56 atoms, 48 k-points, spin-polarised): 5.8 min (bands at 8 k-points) and 7.3 min (bands at 23 k-points) on 16 vCPUs (Intel Xeon).", "Together these used 58 vCPU-hours."]}}